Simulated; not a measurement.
{"series": "Permittivity and gap: perovskite BaTiO₃ with 4 K for Ba in 8 formula units, made neutral, with its cations in a quasi-random order, stress-free", "what_changes": "what makes it neutral", "about": "These values are gathered from the members' own records, and the series may have further members that aren't given here. A pair of members is compared in the methods that have both. The methods disagree on it if two put it in opposite orders, each by more than any stated margin, and it's otherwise too close to tell if one is within that margin. Signs are counted likewise. A percentage is null where the mean size is within the margin. Agreement between methods doesn't show that they're right.", "quantities": [{"quantity": "1000 over the mean static permittivity", "methods_and_checks": ["DFT in VASP at 0 K, in small ordered cells, from structures that the learned potential PET-MAD proposed. Each functional has its own relaxations. A ferroelectric cell's permittivity is that of one frozen domain. So a dopant or strain that makes it more polar can lower it here, and yet raise it at room temperature, by bringing the Curie point nearer. No such permittivity has a check against measurements. Of the checks against measurements that bear on such cells, r²SCAN+rVV10 passed 2 and missed 3, as the members' records say. It missed the check of changes with doping and alloying. A doped cell is one arrangement in one shape of cell, either of which can decide the sign of a change."], "members": [{"member": "4 Nb for Ti", "note": "As the cell repeats, its added K and Nb atoms form an endless network of sites under 4 Å apart. By formal charges, its ions' shifts give a polarisation in µC/cm² of 10.5 in r²SCAN+rVV10, 13.3 in PBEsol and 11.2 in the LDA. Its own record lists a doubt.", "r²SCAN+rVV10": 6.0, "PBEsol": 6.6, "LDA": 8.8}, {"member": "4 Ta for Ti", "note": "As the cell repeats, its added K and Ta atoms form an endless network of sites under 4 Å apart. By formal charges, its ions' shifts give a polarisation in µC/cm² of 12.1 in r²SCAN+rVV10, 12.3 in PBEsol and 10.2 in the LDA. Its own record lists a doubt.", "r²SCAN+rVV10": 12.5, "PBEsol": 11.2, "LDA": 11.7}], "agreement": {"margin": 0.4, "all methods": {"on_each_member's_sign": {"agree": 2, "disagree": 0}, "on_each_pair's_order": {"agree": 1, "disagree": 0}}, "PBEsol against r²SCAN+rVV10": {"on_each_member's_sign": {"agree": 2, "disagree": 0}, "on_each_pair's_order": {"agree": 1, "disagree": 0}, "mean_difference": -0.35, "mean_absolute_difference_as_percent_of_the_mean_size": 10.3, "mean_absolute_difference_in_changes_between_members_as_percent_of_their_mean_size": 29.2}, "LDA against r²SCAN+rVV10": {"on_each_member's_sign": {"agree": 2, "disagree": 0}, "on_each_pair's_order": {"agree": 1, "disagree": 0}, "mean_difference": 1.0, "mean_absolute_difference_as_percent_of_the_mean_size": 19.5, "mean_absolute_difference_in_changes_between_members_as_percent_of_their_mean_size": 55.4}}}, {"quantity": "the permittivity between fields of ±1 MV/cm along the most polarisable axis", "methods_and_checks": ["DFT in VASP at 0 K, in small ordered cells, from structures that the learned potential PET-MAD proposed. Each functional has its own relaxations. Of the checks against measurements that bear on such cells, r²SCAN+rVV10 passed none and missed 1, as the members' records say. A doped cell is one arrangement in one shape of cell, either of which can decide the sign of a change."], "members": [{"member": "4 Nb for Ti", "note": "As the cell repeats, its added K and Nb atoms form an endless network of sites under 4 Å apart. Its own record lists a doubt.", "r²SCAN+rVV10": 110.0, "PBEsol": 111.0, "LDA": 129.0}, {"member": "4 Ta for Ti", "note": "As the cell repeats, its added K and Ta atoms form an endless network of sites under 4 Å apart. The field switches it in r²SCAN+rVV10. Its own record lists a doubt.", "r²SCAN+rVV10": 104.0, "PBEsol": 111.0, "LDA": 92.8}], "agreement": {"margin": 3.3, "all methods": {"on_each_member's_sign": {"agree": 2, "disagree": 0}, "on_each_pair's_order": {"agree": 0, "disagree": 0, "too_close_to_tell": 1}}, "PBEsol against r²SCAN+rVV10": {"on_each_member's_sign": {"agree": 2, "disagree": 0}, "on_each_pair's_order": {"agree": 0, "disagree": 0, "too_close_to_tell": 1}, "mean_difference": 4.0, "mean_absolute_difference_as_percent_of_the_mean_size": 3.7, "mean_absolute_difference_in_changes_between_members_as_percent_of_their_mean_size": 100.0}, "LDA against r²SCAN+rVV10": {"on_each_member's_sign": {"agree": 2, "disagree": 0}, "on_each_pair's_order": {"agree": 1, "disagree": 0}, "mean_difference": 3.9, "mean_absolute_difference_as_percent_of_the_mean_size": 14.1, "mean_absolute_difference_in_changes_between_members_as_percent_of_their_mean_size": 503.3}}}, {"quantity": "the gap, in eV", "methods_and_checks": ["DFT in VASP at 0 K, in small ordered cells, from structures that the learned potential PET-MAD proposed. Each functional has its own relaxations, but for the hybrids and any G₀W₀, which are on the r²SCAN+rVV10 structures. Of the checks against measurements that bear on such cells, HSE06 passed 1 and missed none, as the members' records say. A doped cell is one arrangement in one shape of cell, either of which can decide the sign of a change."], "members": [{"member": "4 Nb for Ti", "note": "As the cell repeats, its added K and Nb atoms form an endless network of sites under 4 Å apart. Its own record lists a doubt.", "r²SCAN+rVV10": 2.07, "PBEsol": 1.66, "LDA": 1.55, "HSE06": 3.06, "dielectric-dependent hybrid": 3.16}, {"member": "4 Ta for Ti", "note": "As the cell repeats, its added K and Ta atoms form an endless network of sites under 4 Å apart. Its own record lists a doubt.", "r²SCAN+rVV10": 2.43, "PBEsol": 2.0, "LDA": 1.9, "HSE06": 3.46, "dielectric-dependent hybrid": 3.6}], "agreement": {"margin": 0.02, "all methods": {"on_each_member's_sign": {"agree": 2, "disagree": 0}, "on_each_pair's_order": {"agree": 1, "disagree": 0}}, "PBEsol against r²SCAN+rVV10": {"on_each_member's_sign": {"agree": 2, "disagree": 0}, "on_each_pair's_order": {"agree": 1, "disagree": 0}, "mean_difference": -0.42, "mean_absolute_difference_as_percent_of_the_mean_size": 18.7, "mean_absolute_difference_in_changes_between_members_as_percent_of_their_mean_size": 5.6}, "LDA against r²SCAN+rVV10": {"on_each_member's_sign": {"agree": 2, "disagree": 0}, "on_each_pair's_order": {"agree": 1, "disagree": 0}, "mean_difference": -0.525, "mean_absolute_difference_as_percent_of_the_mean_size": 23.3, "mean_absolute_difference_in_changes_between_members_as_percent_of_their_mean_size": 2.8}, "HSE06 against r²SCAN+rVV10": {"on_each_member's_sign": {"agree": 2, "disagree": 0}, "on_each_pair's_order": {"agree": 1, "disagree": 0}, "mean_difference": 1.01, "mean_absolute_difference_as_percent_of_the_mean_size": 44.9, "mean_absolute_difference_in_changes_between_members_as_percent_of_their_mean_size": 11.1}, "dielectric-dependent hybrid against r²SCAN+rVV10": {"on_each_member's_sign": {"agree": 2, "disagree": 0}, "on_each_pair's_order": {"agree": 1, "disagree": 0}, "mean_difference": 1.13, "mean_absolute_difference_as_percent_of_the_mean_size": 50.2, "mean_absolute_difference_in_changes_between_members_as_percent_of_their_mean_size": 22.2}}}]}